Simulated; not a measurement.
{"formula": "TiNbV", "space_group": "P4/nmm", "property": "altermagnetism and spin splitting", "method": {"name": "r²SCAN", "program": "dft", "known_error": "Its classing of a given order agreed with a second analysis for all 137 antiferromagnets in our tests, so it is as sure as the calculated order and structure."}, "notes": ["In the calculated order, spins are opposed in all of the V–V pairs at 2.63 Å and in none at 3.27 Å. The real crystal's pattern can be another.", "The remaining notes are on the crystal's structure and ground state.", "r²SCAN can give a metal moments that are too large, or that the real one lacks, and can choose the wrong order.", "r²SCAN's large moments on V made several metals' volumes over 5% too large in our tests."], "structure": {"origin_choice": 2, "cell": {"a": 3.266, "c": 9.347}, "sites": [["Ti", "2c", 0.25, 0.25, 0.2373], ["Nb", "2c", 0.25, 0.25, 0.5826], ["V", "2c", 0.25, 0.25, 0.9327]], "relaxed_in": "r²SCAN", "starting_structure": "a calculated one from the Alexandria database"}, "values": {"is_altermagnet": false, "largest_spin_moment_within_a_sphere_μB": 1.69}, "ground_state": {"method": "r²SCAN", "program": "dft", "energy_above_hull_meV_per_atom": 68, "magnetic_order": "antiferromagnetic"}, "notes_on_the_results": {"notes": ["It isn't an altermagnet, since an inversion takes one spin's atoms to the other's, which makes the two spins' bands the same at every k-point. None of the orders that were searched is one."]}}